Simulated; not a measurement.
{"formula": "LaSn", "space_group": "Cmcm", "property": "electric field gradients and quadrupole couplings", "method": {"name": "r²SCAN", "program": "dft", "known_error": "In our tests on 74 crystals, 83 quadrupole couplings of various elements lay typically 10% from the measured ones, and within 25% four times in five, though small ones can be far off."}, "notes": ["The gradients are for atoms at rest. Vzz is the tensor's principal value of largest size. A coupling is the size of eQVzz/h, for the isotope's tabulated quadrupole moment Q (Stone, IAEA, INDC(NDS)-0833, 2021).", "Spin–orbit coupling is left out, which can move the gradients at and beside Sn. In our tests it moved some heavy elements' by next to nothing, and Bi's in Bi₂Se₃ by over half."], "caution": "Some of these results are doubtful; see the notes after them.", "structure": {"cell": {"a": 4.839, "b": 12.006, "c": 4.446}, "sites": [["La", "4c", 0, 0.1361, 0.25], ["Sn", "4c", 0, 0.4136, 0.25]], "relaxed_in": "r²SCAN", "starting_structure": "a calculated one from the Materials Project"}, "values": {"sites": {"La": {"Vzz_1e21_V_per_m2": 3.05, "asymmetry": 0.91, "Vzz_axis": "along b (towards a neighbouring Sn)", "isotope": "139La", "quadrupole_coupling_size_MHz": 15.2, "highest_NQR_line_MHz": 2.97}, "Sn": {"Vzz_1e21_V_per_m2": -15.3, "asymmetry": 0.18}}}, "ground_state": {"method": "r²SCAN", "program": "dft", "energy_above_hull_meV_per_atom": 0, "magnetic_order": "none"}, "notes_on_the_results": {"notes": ["At Sn, a coarser mesh of k-points may change the gradient by up to a quarter, or by 0.04 × 10²¹ V/m² where it is small.", "Where the asymmetry is near 1, Vzz's sign and axis say little."]}, "run_times": {"this_property": ["r²SCAN single point with electric field gradients, 2 runs (4 atoms): 16 s (3,234 k-points) and 26 s (7,800 k-points) on 16 vCPUs (AMD EPYC)."]}}